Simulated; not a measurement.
{"formula": "MoCo2Rh", "space_group": "Cmcm", "property": "electric field gradients and quadrupole couplings", "method": {"name": "r²SCAN", "program": "dft", "known_error": "In our tests on 74 crystals, none a known magnet or with a U, 83 quadrupole couplings lay typically 10% from the measured ones, but small ones can be far off, and in four salts with nearly degenerate d orbitals Fe's Mössbauer splittings were mostly 1.6 to 3 times too large."}, "notes": ["The gradients are for atoms at rest. Vzz is the tensor's principal value of largest size. A coupling is the size of eQVzz/h, for the isotope's tabulated quadrupole moment Q (Stone, IAEA, INDC(NDS)-0833, 2021).", "The gradients are those of the magnetic state, whose order, uneven filling of the orbitals or slight distortion can give a site a gradient or an asymmetry that the structure's symmetry forbids. Where it makes a site's atoms differ, the largest is given. An NQR line leaves out the hyperfine field of that order, which would split it.", "The remaining notes are on the crystal's structure and ground state.", "r²SCAN puts the magnetic metals Cr, Fe and Co too low in energy beside many of their compounds, so one that has been made can seem unstable, most of all where that element is among its competing phases.", "r²SCAN can give a metal moments that are too large, or that the real one lacks, and can choose the wrong order."], "caution": "Some of these results are doubtful; see the notes after them.", "values": {"sites": {"Mo": {"Vzz_1e21_V_per_m2": -3.44, "asymmetry": 0.19, "isotope": "95Mo", "quadrupole_coupling_size_MHz": 1.83, "highest_NQR_line_MHz": 0.545}, "Co": {"Vzz_1e21_V_per_m2": 2.13, "asymmetry": 0.97, "isotope": "59Co", "quadrupole_coupling_size_MHz": 21.6, "highest_NQR_line_MHz": 4.16}, "Rh": {"Vzz_1e21_V_per_m2": -1.56, "asymmetry": 0.78}}}, "structure": {"cell": {"a": 5.316, "b": 8.939, "c": 4.206}, "sites": [["Mo", "4c", 0, 0.1626, 0.25], ["Co", "8g", 0.2438, 0.9213, 0.25], ["Rh", "4c", 0, 0.6619, 0.25]], "relaxed_in": "r²SCAN", "starting_structure": "a calculated one from the Open Quantum Materials Database"}, "ground_state": {"method": "r²SCAN", "program": "dft", "energy_above_hull_meV_per_atom": 70, "magnetic_order": "antiferromagnetic"}, "notes_on_the_results": {"notes": ["By Löwdin's projections, Co's d orbitals hold 7.76 electrons, and dxy + dx²−y² − (dxz + dyz)/2 − dz² is +0.04, with z along the axis of Vzz. These counts move charge from anions to cations, so they compare only between sites with like neighbours, and to about 0.03 electron. A positive imbalance makes Vzz more positive, but uneven p orbitals, which aren't counted, often outweigh it.", "At Mo and Rh, a coarser mesh of k-points may change the gradient by up to a quarter, or by 0.04 × 10²¹ V/m² where it is small.", "Where the asymmetry is near 1, Vzz's sign and axis say little."]}, "run_times": {"this_property": ["r²SCAN single point with electric field gradients, 2 runs (16 atoms, spin-polarised): 46 s (448 k-points) and 68 s (936 k-points) on 16 vCPUs (AMD EPYC).", "r²SCAN single point (16 atoms, 448 k-points, spin-polarised): 52 s on 16 vCPUs (AMD EPYC).", "Together these used 44 vCPU-minutes."]}}